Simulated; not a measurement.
{"formula": "BaCO3", "space_group": "Pnma", "property": "relaxed structure and ground state", "method": {"name": "vdW-DF2", "program": "VASP 6.6.1", "in_general": "The crystal is relaxed with density functional theory in VASP, a plane-wave PAW code, using vdW-DF2, a nonlocal van der Waals functional, with spin. DFT starts from a learned potential's guess (PET-MAD or PET-OMat) where that lies near the starting structure, and from the starting structure too where the guess goes far. A few collinear magnetic orders are tried wherever a moment survives, and the relaxation keeps the starting symmetry unless such an order lowers it. All this is at 0 K, for perfectly ordered crystals, without zero-point energy, spin–orbit coupling or a Hubbard U. VASP gives the energies, forces and stresses, and our own optimiser moves the atoms and the cell, with the stress corrected for the finite cutoff."}, "values": {"volume_Å3_per_atom": 16.18, "density_g_per_cm3": 4.05, "formation_energy_eV_per_atom": -2.453, "band_gap_eV": 4.25, "least_direct_gap_eV": 4.25, "magnetic_order": "none"}, "structure": {"cell": {"a": 6.562, "b": 5.432, "c": 9.077}, "sites": [["Ba", "4c", 0.2448, 0.25, 0.0833], ["C", "4c", 0.0789, 0.25, 0.7427], ["O", "4c", 0.0872, 0.25, 0.5989], ["O", "8d", 0.0788, 0.0416, 0.8148]], "relaxed_in": "vdW-DF2", "starting_structure": "a measured one from the Crystallography Open Database", "before_relaxation": {"space_group": "Pnma", "cell": {"a": 6.434, "b": 5.315, "c": 8.904}, "sites": [["Ba", "4c", 0.2456, 0.25, 0.0836], ["C", "4c", 0.0783, 0.25, 0.7444], ["O", "4c", 0.0894, 0.25, 0.5989], ["O", "8d", 0.082, 0.0399, 0.8168]]}}, "measured": ["Measured at an unlisted temperature: a = 6.434 Å, b = 5.315 Å and c = 8.904 Å (Antao and Hassan, The Canadian Mineralogist, 2009; COD 9013804). The relaxed volume is 6.3% larger. In the measured cell, the relaxed fractional coordinates put every atom within 0.03 Å of its measured place."], "notes_on_the_results": {"notes": ["Relaxed BaCO₃: space group Pnma, 20 atoms in the primitive cell, 16.18 Å³ per atom, 4.05 g/cm³", "Neighbours: Ba has 9 O at 2.79 to 2.93 Å. C has 3 O at 1.31 Å. O1 has 1 C at 1.31 Å and 3 Ba (1 at 2.79 and 2 at 2.93 Å). O2 has 1 C at 1.31 Å and 3 Ba (1 at 2.81, 1 at 2.87 and 1 at 2.90 Å). The shortest Ba–C distance is 3.28 Å.", "Formation energy: −2.453 eV per atom, from bcc Ba (space group Im-3m), graphite (space group P6_3/mmc) and O₂ molecules.", "Magnetism: no moments survive from a start with parallel spins.", "Band gap (vdW-DF2): 4.25 eV, direct, at Γ."]}, "run_times": {"this_calculation": ["VASP, vdW-DF2 single point, 2 runs (20 atoms): 74 s (72 k-points) and 77 s (18 k-points, spin-polarised, light settings) on 32 vCPUs (Intel Xeon).", "The learned potential PET-OMat, finite-difference Hessian to precondition DFT's relaxation (20 atoms): 10 s on 4 vCPUs (Intel Xeon).", "VASP, vdW-DF2 relaxation (20 atoms, 18 k-points, 3 steps): 1.7 min on 32 vCPUs (AMD EPYC).", "VASP, vdW-DF2 single point with band energies (20 atoms, 36 k-points, bands at 83 k-points): 3.6 min on 32 vCPUs (AMD EPYC).", "Together these used 4.2 vCPU-hours."]}}